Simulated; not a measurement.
{"formula": "Sc2MgGa", "space_group": "Fm-3m", "property": "orbital make-up of the electronic states", "method": {"name": "r²SCAN, with Löwdin's projections of the states", "program": "our DFT code", "known_error": "In our tests on 61 crystals, our DFT code and VASP agreed within 0.05 eV on a centre and 1 point on a share nine times in ten, but another choice of orbitals often changes a share by 10 to 60% of itself, and typically moves a centre by 0.1 eV, or by 0.3 for an early metal's d and 0.7 for a metal's p."}, "notes": ["Our DFT code projects the states on free atoms' orbitals, made orthogonal by Löwdin's method, and our own script averages over energy, so counts and shares are approximate.", "A shell's centre is the mean energy of the middle 80% of its filled states, over all its element's atoms, and its marks are the means around their 10% and 90% points. Its count includes its share of the bonds, so a formally empty shell has one too.", "Energies are from the Fermi level, and states are counted down to −17 eV. A shell may have gaps between its marks, so its centre is a mean and needn't be a level. Weight in a distant band can pull a mark far out, and the centre too.", "Densities of states are of both spins, and are converged to about 5%, except beside narrow peaks and in dips. Those at the Fermi level are averaged over about 0.1 eV, so beside a steep edge they take in its tail.", "The rest of the states lies in shells that aren't named, such as most elements' outer s, or in no orbital, as between the atoms. Most metals' empty p shells aren't projected on, so their neighbours' counts and shares take in part of that weight.", "The d shell of Sc is wide enough to take in part of the neighbours' states, so its weight in the filled states and at the Fermi level can be too high."], "structure": {"cell": {"a": 6.862}, "sites": [["Sc", "8c", 0.25, 0.25, 0.25], ["Mg", "4a", 0, 0, 0], ["Ga", "4b", 0.5, 0.5, 0.5]], "relaxed_in": "r²SCAN", "starting_structure": "a calculated one from the Materials Project"}, "values": {"filled_shells": {"Sc 3d": {"electrons_per_atom": 2.0, "centre_eV": -1.39, "lower_mark_eV": -4.1, "upper_mark_eV": -0.2}, "Ga 4s": {"electrons_per_atom": 1.3, "centre_eV": -6.6, "lower_mark_eV": -7.5, "upper_mark_eV": -4.2}, "Ga 4p": {"electrons_per_atom": 3.1, "centre_eV": -2.28, "lower_mark_eV": -4.2, "upper_mark_eV": -1.1}}, "states_at_the_fermi_level_per_eV_per_atom": 0.65, "mean_states_per_eV_per_atom_in_ranges_from_the_fermi_level": {"−1.5 to 0 eV": 0.59, "−0.3 to 0 eV": 0.76, "0 to 0.3 eV": 0.63, "0 to 1.5 eV": 0.92}, "shares_at_the_fermi_level_percent": {"Sc 3d": 84, "Ga 4p": 2, "the rest": 14}, "states_at_the_fermi_level_per_eV_per_atom_of_its_element": {"Sc 3d": 1.09, "Ga 4s": 0.001, "Ga 4p": 0.042}}, "ground_state": {"method": "r²SCAN", "program": "our DFT code", "energy_above_hull_meV_per_atom": 47, "magnetic_order": "none"}, "notes_on_the_results": {"notes": ["Within 1.5 eV of the Fermi level the density of states, per eV and atom and averaged over about 0.1 eV, is highest (1.79) at the upper end of that range. Within 1.5 eV of the Fermi level it is lowest (0.39) at −1.10 eV."]}, "run_times": {"this_property": ["Our DFT code, r²SCAN single point with density of states (4 atoms, 9×9×9 k-mesh, 17×17×17 k-mesh for the density of states): 11 s on 4 vCPUs (AMD EPYC)."]}}